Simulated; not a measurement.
{"formula": "NaBaP3O9", "space_group": "P2_12_12_1", "property": "point defect", "of": {"defect": "F on O's site", "site": ["O", "4a", 0.0106, 0.0611, 0.9275]}, "method": {"name": "HSE06 supercell at one k-point, with the atoms held where r²SCAN left them after a search in PBEsol, and corrected for its size", "program": "VASP 6.6.1, with our DFT code for the band gap and the permittivities, and pydefect 0.10.1 for the correction"}, "notes": ["Only the nearest neighbours are listed, so longer bonds may be left out.", "The remaining notes are on the crystal's structure and ground state.", "The gap in r²SCAN is typically 20 to 30% too narrow, by our tests."], "caution": "Some of these results are doubtful; see the notes after them.", "values": {"host_band_gap_eV": 7.45, "stable_charges": [1, -1], "transition_levels": [{"charges": "+1/-1", "above_valence_band_eV": 4.66, "below_conduction_band_eV": 2.8}]}, "structure": {"cell": {"a": 5.773, "b": 11.09, "c": 12.32}, "sites": [["Na", "4a", 0.102, 0.0245, 0.3647], ["Ba", "4a", 0.0965, 0.3925, 0.4176], ["P", "4a", 0.09, 0.2996, 0.6854], ["P", "4a", 0.1022, 0.6512, 0.6438], ["P", "4a", 0.115, 0.9121, 0.6292], ["O", "4a", 0.0106, 0.0611, 0.9275], ["O", "4a", 0.0218, 0.999, 0.5481], ["O", "4a", 0.0846, 0.1805, 0.7593], ["O", "4a", 0.0816, 0.4028, 0.7766], ["O", "4a", 0.1062, 0.7785, 0.58], ["O", "4a", 0.1224, 0.8038, 0.8846], ["O", "4a", 0.1576, 0.062, 0.1807], ["O", "4a", 0.169, 0.3741, 0.1943], ["O", "4a", 0.1845, 0.6931, 0.1271]], "relaxed_in": "r²SCAN", "starting_structure": "a measured one from the Crystallography Open Database"}, "ground_state": {"method": "r²SCAN", "program": "our DFT code", "energy_above_hull_meV_per_atom": 0, "magnetic_order": "none"}, "notes_on_the_results": {"notes": ["Charges from +1 to −1 were calculated, in a supercell of 112 atoms whose images lie 11.5 Å apart. There, at one mean-value k-point, away from Γ, VASP relaxed 13 defect structures with PBEsol, and then, with r²SCAN, the best at each charge that the defect held. A relaxation stops, often at its first step in the second functional, once it is predicted to gain under 4 meV more in the first or 8 meV in the second, and that gain is counted. One that runs out of steps may have up to 50 meV left. The size correction (after Kumagai and Oba) uses a static permittivity of 5.9 to 6.4 by axis. Of three sites it is on the one that is lowest at a charge of +1, by 0.28 and 0.32 eV in PBEsol. Its other charges were started only there, and on another site its levels may differ. Of the nine sites that O has, only three were calculated.", "VASP then ran HSE06 on three of the defect's structures and on the perfect cell, with the atoms held. Those are the states that were stable in r²SCAN or might become so, and the hybrid hasn't tested any other charge. The valence-band top is the perfect cell's highest level, moved by r²SCAN's step from its k-point to the true top, and the gap of 7.5 eV is HSE06's by our DFT code.", "As the Fermi level rises through the gap, the defect's charge goes from +1 to −1. (+1/−1) lies 4.66 eV above the valence-band top and 2.80 eV below the conduction-band bottom. It takes more than one electron at once (negative U), and there the charge 0 lies 0.82 eV higher.", "Counting from the valence-band top, the study from r²SCAN's energies, in the same gap, has (+1/−1) at 4.61 eV.", "At a charge of +1, it has 1 P at 1.55 Å, where O had 1 P at 1.48 Å. At a charge of −1, it has 1 P at 1.79 Å and 1 Na at 2.34 Å, where O had 1 P at 1.48 Å (of which 1 P is now 2.79 Å away), and lies 1.4 Å off the site.", "HSE06 often makes so wide a gap too narrow, by a few tenths of an eV or, in the widest, by over 2 eV, so levels may lie further from one edge or both than is given, and one just inside the true gap may be missed."], "on_the_method": {"known_error": "Twenty donors' levels were 0.13 eV from measured ones on average, but the eight deeper than 0.1 eV were 0.3 off and the worst 1.2."}}, "run_times": {"this_property": ["Our DFT code, r²SCAN single point (56 atoms, 12 k-points): 51 s on 4 vCPUs (AMD EPYC).", "Our DFT code, HSE06 single point with band energies (56 atoms, 8 k-points, bands at 2 k-points): 4.3 min on 32 vCPUs (AMD EPYC).", "Our DFT code, r²SCAN single point with band energies (56 atoms, 45 k-points, bands at 4 k-points): 24 s on 16 vCPUs (AMD EPYC).", "Our DFT code, r²SCAN DFPT Γ-point phonons, permittivity and Born charges with their ground state (56 atoms, 12 k-points, further k-points of its own for the field's response): 4.7 min on 16 vCPUs (AMD EPYC).", "pydefect, finite-size charge corrections, 14 runs: 2 to 3 s each on 4 vCPUs (AMD EPYC), summing to 35 s.", "Its runs, timed or not, include those on the perfect crystal, and the semilocal search for the defect's structures."]}}